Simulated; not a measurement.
{"title": "On amorphous HfO₂ with 6.7 F per nm², one Hf atom takes 3 CH₃ in exchange for the surface's halide", "sort": "ligand exchange", "process": "A model of a step in thermal atomic layer etching. Materials and reagents are varied systematically, so this pair needn't be a known or workable etch.", "surface": "amorphous HfO₂ with 6.7 F per nm². The reacting atom is one of the top Hf atoms, chosen for its bonds to F. As prepared it has 5 F and 1 O as neighbours, of which 1 F is terminal. But the starting surface here is a rebuilt form that a search found, 0.21 eV below the prepared one in r²SCAN+rVV10, in which the Hf atom has 5 F and 1 O as neighbours. An O and an F beside that atom have traded sites.", "notation": "Each energy is that of its equation's right side less the left, so it's negative where energy is released. What isn't in square brackets is a gas.", "series": [{"series": "On fluorides and fluorinated surfaces, a metal atom takes 3 CH₃ in exchange for the surface's halide", "what_changes": "the surface", "here": "amorphous HfO₂ with 6.7 F per nm²"}, {"series": "On surfaces of HfO₂ that end in a halide, a metal atom takes 3 CH₃ in exchange for the surface's halide", "what_changes": "the face or the site", "here": "amorphous HfO₂ with 6.7 F per nm²"}, {"series": "On amorphous HfO₂ with 6.7 F per nm², one Hf atom takes 3 of an anionic ligand in exchange for the surface's halide", "what_changes": "the ligand", "here": "CH₃"}, {"series": "On amorphous HfO₂ with 6.7 F per nm², one Hf atom takes one CH₃ after another", "what_changes": "their number", "here": 3}], "method": {"slab": "The slab was cut from a glass that the learned potential PET-MAD-S 1.6 quenched from the melt, and that r²SCAN+rVV10 relaxed to zero stress. Its lower part is held, and carries three split water molecules. That potential placed the water, and annealed the slab, and r²SCAN+rVV10 then chose among several forms. The top's F atoms took the places of the hydroxyls from four split water molecules. For this record DFT relaxed all but the 49 held atoms of the slab's 97 (Hf₂₈H₆O₅₅F₈), in a periodic cell of 11.05 by 10.82 Å at 92° (1.19 nm²) that is 32.5 Å high.", "dft": "Plane-wave PAW DFT in our DFT code, with a cutoff of 570 eV (around which the plane waves fade out), the Γ point alone, Gaussian smearing of 0.02 eV and a dipole correction. Each gas is one molecule in a box, at the same cutoff. Structures were converged on r²SCAN+rVV10's own forces, to 0.03 eV/Å unless a doubt says otherwise, by our optimiser, in which a learned potential only chooses the next point. Each energy is then a single point with a search for lower electronic states, magnetic ones included. The values in HSE06-D3(BJ), rev-vdW-DF2, RPBE and ωB97M-V are such single points on r²SCAN+rVV10's structures, and not those methods' own minima or saddles. RPBE has no dispersion term, so can put a state that dispersion binds, as it does a large adsorbed molecule, far too high.", "search": "Each changed surface was searched with the potential PET-MAD-S 1.6, learned from r²SCAN without spin, with D3(BJ) added, in 432 to 528 relaxations from random starts, short hot dynamics, ligands placed anew and hops of anions. Only forms in which every ligand is whole and bonded to the reacting atom, and no other metal atom has moved by over 1.6 Å, were counted. Those counts include a deeper search, from new starts and with more moves of anions, for the surface with 2 CH₃ on its Hf atom and 2 F fewer, the surface with 3 CH₃ on its Hf atom and 3 F fewer and the surface without its Hf atom and 4 F. The vacancy was also searched without the limit on moves, which gained 0.1 eV at most. More starts were then made from these states' forms and their relatives' (with other ligands, or more or fewer, on this slab or a like one), and most were first relaxed and ranked with a second learned potential. Such a start led DFT to the given form of [the starting surface] and [the surface with 2 CH₃ on its Hf atom and 2 F fewer]. This record's counts and times leave out that ranking, and the starts that weren't kept. Molecules' shapes and spins were searched with the learned potential OrbMol-v2. DFT relaxed the lowest one or few of each, and its own lowest is given. A lower form may exist."}, "known_errors": ["This sort missed our check against the temperatures at which chlorosilanes and TiCl₄ begin to etch fluoride powders, which tests only an order. Over 17 cases, the energy of an atom's whole removal from one flat face in r²SCAN+rVV10 put 28 of 38 like pairs (74%) in the measured order, where the mark was 75% and chance gives 50%. Those cases rest on seven slabs, and no other ligand or sort of surface was tested.", "A search with twice the effort and another seed led DFT to a form of one of the changed surfaces over 0.1 eV lower in 11 of 46 repeated cases (by up to 1.33 eV). Those repeats were made without any deeper search. On halides, slabs with 1.5 to 2.1 times the atoms changed 12 cases' energies by 0.076 eV on average (2.1% of their mean size), and by at most 0.22. VASP, on the same structures and where it found the same total moments, changed 26 cases' energies by 0.035 eV on average (1.3% of their mean size), and by at most 0.18. A finer k-mesh changed 24 cases' energies by 0.007 eV on average (0.2% of their mean size), and by at most 0.08.", "With two or more ligands on the atom, one search alone can miss a far lower form. ", "Molecules and crystals passed our check of the changes between like cases, against measured or tabulated enthalpies, which include the vibrations that these energies lack. r²SCAN+rVV10's mean errors, with their shares of the enthalpies' mean size, were 0.17 eV (5%) for 19 sublimations of halides, 0.10 eV (9%) for 13 gaseous dimers and adducts, 0.31 eV (33%) for 9 gas reactions that each exchange two to four F for Cl (half of it from InF₃ alone) and 0.33 eV (35%) for 4 reactions that form gaseous acetylacetonates. In the first two groups its values mostly lie above the enthalpies. On r²SCAN+rVV10's structures the four shares were 4, 8, 50 and 52% in HSE06-D3(BJ); 11, 10, 39 and 46% in rev-vdW-DF2; 43, 42, 41 and 53% in RPBE; 4, 5, 35 and 24% in ωB97M-V.", "Energies are electronic ones, extrapolated to no smearing, with no zero-point, thermal or entropy terms and no spin–orbit coupling. They hold for this slab and coverage, and the slab's size wasn't varied for this case.", "These are differences between minima. No barrier was calculated, nor any decomposition of the ligands, and each gas is the one written molecule, though some would condense or form larger ones."], "doubts": ["This is one patch of 1.2 nm² of one glass, whose sites differ from each other and from other patches'."], "values": [{"quantity": "energy to take up the last ligand from its acid", "definition": "[the surface with 2 CH₃ on its Hf atom and 2 F fewer] + CH₄ → [the surface with 3 CH₃ on its Hf atom and 3 F fewer] + HF", "eV": {"r²SCAN+rVV10": 2.84, "HSE06-D3(BJ)": 2.68, "rev-vdW-DF2": 2.7, "RPBE": 3.22, "ωB97M-V": 2.72}, "agreement": "The 4 methods with dispersion agree on the sign, and span 0.16 eV, or 6% of r²SCAN+rVV10's value. RPBE, without dispersion, has the same sign as r²SCAN+rVV10."}, {"quantity": "energy for the atom to leave with its ligands", "definition": "[the surface with 3 CH₃ on its Hf atom and 3 F fewer] → [the surface without its Hf atom and 4 F] + HfF(CH₃)₃", "eV": {"r²SCAN+rVV10": 3.67, "HSE06-D3(BJ)": 3.49, "rev-vdW-DF2": 2.89, "RPBE": 0.49, "ωB97M-V": 3.86}, "agreement": "The 4 methods with dispersion agree on the sign, and span 0.97 eV, or 26% of r²SCAN+rVV10's value. RPBE, without dispersion, has the same sign as r²SCAN+rVV10."}, {"quantity": "energy for the atom to leave as its plain halide", "definition": "[the starting surface] → [the surface without its Hf atom and 4 F] + HfF₄", "eV": {"r²SCAN+rVV10": 4.53, "HSE06-D3(BJ)": 4.27, "rev-vdW-DF2": 3.63, "RPBE": 1.97, "ωB97M-V": 4.66}, "agreement": "The 4 methods with dispersion agree on the sign, and span 1.03 eV, or 23% of r²SCAN+rVV10's value. RPBE, without dispersion, has the same sign as r²SCAN+rVV10."}, {"quantity": "energy of the whole removal from this site", "definition": "[the starting surface] + 3 CH₄ → [the surface without its Hf atom and 4 F] + HfF(CH₃)₃ + 3 HF", "eV": {"r²SCAN+rVV10": 11.77, "HSE06-D3(BJ)": 11.12, "rev-vdW-DF2": 10.69, "RPBE": 8.98, "ωB97M-V": 11.69}, "agreement": "The 4 methods with dispersion agree on the sign, and span 1.08 eV, or 9% of r²SCAN+rVV10's value. RPBE, without dispersion, has the same sign as r²SCAN+rVV10."}, {"quantity": "energy to take up the last ligand from another reagent", "definition": "[the surface with 2 CH₃ on its Hf atom and 2 F fewer] + Al(CH₃)₃ → [the surface with 3 CH₃ on its Hf atom and 3 F fewer] + AlF(CH₃)₂", "eV": {"r²SCAN+rVV10": 0.67, "HSE06-D3(BJ)": 0.65, "rev-vdW-DF2": 0.6, "RPBE": 1.16, "ωB97M-V": 0.61}, "agreement": "The 4 methods with dispersion agree on the sign, and span 0.07 eV, or 10% of r²SCAN+rVV10's value. RPBE, without dispersion, has the same sign as r²SCAN+rVV10."}, {"quantity": "energy of the whole removal from this site by that reagent", "definition": "[the starting surface] + 3 Al(CH₃)₃ → [the surface without its Hf atom and 4 F] + HfF(CH₃)₃ + 3 AlF(CH₃)₂", "eV": {"r²SCAN+rVV10": 5.25, "HSE06-D3(BJ)": 5.0, "rev-vdW-DF2": 4.38, "RPBE": 2.8, "ωB97M-V": 5.34}, "agreement": "The 4 methods with dispersion agree on the sign, and span 0.96 eV, or 18% of r²SCAN+rVV10's value. RPBE, without dispersion, has the same sign as r²SCAN+rVV10."}], "notes": ["In the search for the surface with 3 CH₃ on its Hf atom and 3 F fewer, the learned potential met a form 0.74 eV below its own lowest, in which a ligand broke up or bonded to another atom than a metal's, and which DFT didn't calculate. That potential is unreliable where electrons pass to such a metal: it put a hydride on ZrF₄ 2.2 eV lower with its H moved to an F, which in r²SCAN+rVV10 is 2.7 eV higher.", "With 3 CH₃, a form with a ligand on a neighbouring atom may lie lower.", "With 3 CH₃, 1 of the surface's own O has changed site. That state's energy includes this, on which the methods can differ much.", "Around the vacancy, 1 of the surface's own O has changed site. That state's energy includes this, on which the methods can differ much."], "states": {"about": "All of these are r²SCAN+rVV10's, unless a key names another method. An atom's number is its place in the cell, and a bonded neighbour is any atom within about 1.3 times the sum of the covalent radii. A slab's gap and edges are those of the whole thin slab at its k-points, surface states and underside included, so they aren't the material's own. Where a molecule has no bound empty level, its LUMO is a state of its box. The dipole is the whole cell's, and is positive where its positive end is on top. Numbers differ from state to state. Positions are those of the reacting atom, its ligands and their bonded neighbours, or of the atoms around a vacancy, with the vacuum along +z.", "each": [{"state": "the starting surface", "formula": "Hf₂₈H₆O₅₅F₈", "other_starts_relaxed_by_dft_lie_higher_by_eV": [0.21], "bonded_neighbours_Å": {"Hf55": "F97 1.88, F72 2.07, F94 2.12, F96 2.16, F95 2.20, O81 1.94"}, "bonds_that_tie_it_to_the_surface_Å": {"Hf55": [1.94, 2.07, 2.12, 2.16, 2.2]}, "bader_charges_e": {"Hf55": 2.83}, "gap_eV": {"r²SCAN+rVV10": 4.42, "HSE06-D3(BJ)": 5.53}, "band_edges_from_the_vacuum_eV": {"r²SCAN+rVV10": {"highest_filled": -7.47, "lowest_empty": -3.05}, "HSE06-D3(BJ)": {"highest_filled": -8.19, "lowest_empty": -2.66}}, "dipole_e_Å": -0.63, "positions_Å": "Hf55 4.42 5.08 17.03; F72 5.22 3.18 17.17; O81 6.02 6.02 16.47; F94 3.00 6.65 17.15; F95 2.74 3.65 16.98; F96 3.51 5.46 15.11; F97 4.49 5.29 18.90"}, {"state": "the surface with 2 CH₃ on its Hf atom and 2 F fewer", "formula": "Hf₂₈C₂H₁₂O₅₅F₆", "other_starts_relaxed_by_dft_lie_higher_by_eV": [0.06, 0.26, 0.26, 0.26], "bonded_neighbours_Å": {"Hf55": "O80 1.94, F95 2.20, F94 2.20, F93 2.22, C96 2.20, C100 2.38"}, "bonds_that_tie_it_to_the_surface_Å": {"Hf55": [1.94, 2.2, 2.2, 2.22]}, "ligands'_bonds_to_metal_atoms_Å": ["CH₃: C96–Hf55 2.20", "CH₃: C100–Hf55 2.38, C100–Hf73 2.39"], "rise_from_its_starting_place_Å": -0.01, "bader_charges_e": {"Hf55": 2.6, "C96": -0.49, "C100": -0.71, "sum over the ligands": -1.1}, "gap_eV": {"r²SCAN+rVV10": 4.32, "HSE06-D3(BJ)": 5.33}, "dipole_e_Å": -0.27}, {"state": "the surface with 3 CH₃ on its Hf atom and 3 F fewer", "formula": "Hf₂₈C₃H₁₅O₅₅F₅", "other_starts_relaxed_by_dft_lie_higher_by_eV": [0.01, 0.01, 0.16], "bonded_neighbours_Å": {"Hf55": "O79 1.98, F94 2.08, F92 2.24, C95 2.20, C99 2.38, C103 2.44, H105 2.33, H101 2.34"}, "bonds_that_tie_it_to_the_surface_Å": {"Hf55": [1.98, 2.08, 2.24]}, "ligands'_bonds_to_metal_atoms_Å": ["CH₃: C95–Hf55 2.20", "CH₃: C99–Hf55 2.38, C99–Hf70 2.42", "CH₃: C103–Hf55 2.44, C103–Hf70 2.39"], "rise_from_its_starting_place_Å": -0.29, "bader_charges_e": {"Hf55": 2.48, "C95": -0.47, "C99": -0.61, "C103": -0.57, "sum over the ligands": -1.64}, "gap_eV": {"r²SCAN+rVV10": 4.3, "HSE06-D3(BJ)": 5.26}, "band_edges_from_the_vacuum_eV": {"r²SCAN+rVV10": {"highest_filled": -6.55, "lowest_empty": -2.25}, "HSE06-D3(BJ)": {"highest_filled": -7.16, "lowest_empty": -1.91}}, "dipole_e_Å": -0.03, "positions_Å": "Hf55 4.72 5.49 16.75; Hf70 7.48 6.58 15.28; O79 3.38 5.21 15.32; F92 3.12 7.03 17.05; F94 5.20 3.47 16.81; C95 4.00 5.17 18.81; H96 4.55 4.39 19.34; H97 4.00 6.09 19.40; H98 2.96 4.84 18.73; C99 5.71 7.65 16.55; H100 5.15 8.40 15.98; H101 5.24 7.62 17.55; H102 6.67 8.14 16.82; C103 7.10 5.26 17.24; H104 7.98 5.88 17.48; H105 6.54 5.32 18.19; H106 7.45 4.24 17.16"}, {"state": "CH₄", "formula": "CH₄", "bonded_neighbours_Å": {"H1": "C2 1.09"}, "bader_charges_e": {"H1": -0.01, "C2": 0.02}}, {"state": "HF", "formula": "HF", "bonded_neighbours_Å": {"H1": "F2 0.92"}, "bader_charges_e": {"H1": 0.72, "F2": -0.72}}, {"state": "the surface without its Hf atom and 4 F", "formula": "Hf₂₇H₆O₅₅F₄", "other_starts_relaxed_by_dft_lie_higher_by_eV": [0.21, 0.35, 0.42], "bonded_neighbours_Å": {"F92": "Hf82 1.91", "Hf82": "F92 1.91, O81 1.96, O67 1.99, O76 2.11, O54 2.18", "Hf77": "O23 2.00, O51 2.01, O73 2.07, O76 2.15, O53 2.24, O64 2.26", "Hf72": "O23 1.98, O57 1.99, O51 2.07, O65 2.08, F80 2.23, F75 2.34", "Hf70": "F69 1.89, O55 2.01, O78 2.05, O60 2.07, O66 2.11", "Hf24": "O44 2.00, O64 2.01, O25 2.02, O51 2.08, O10 2.11, O79 2.23", "O79": "Hf48 1.99, Hf38 2.20, Hf24 2.23", "Hf38": "O34 1.99, O29 2.05, O10 2.09, O55 2.13, O79 2.20, O83 2.29, O44 2.34"}, "gap_eV": {"r²SCAN+rVV10": 4.35, "HSE06-D3(BJ)": 5.45}, "dipole_e_Å": -0.44, "positions_Å": "Hf24 4.00 3.95 12.77; Hf38 6.21 5.76 11.69; Hf70 7.59 6.55 15.21; Hf72 4.60 1.57 15.97; Hf77 2.01 3.12 15.26; O79 4.14 6.14 12.36; Hf82 1.89 7.03 15.51; F92 3.17 6.84 16.91"}, {"state": "HfF(CH₃)₃", "formula": "HfC₃H₉F", "bonded_neighbours_Å": {"Hf1": "F2 1.89, C7 2.19, C3 2.19, C11 2.19"}, "bader_charges_e": {"Hf1": 2.38, "F2": -0.71, "C3": -0.55, "C7": -0.55, "C11": -0.55}, "homo_lumo_gap_eV": {"r²SCAN+rVV10": 5.31, "HSE06-D3(BJ)": 6.29}, "positions_Å": "Hf1 8.74 8.79 8.24; F2 8.76 8.20 6.45; C3 6.70 8.83 9.04; H4 6.03 9.46 8.46; H5 6.25 7.83 9.08; H6 6.71 9.22 10.07; C7 9.94 7.48 9.52; H8 9.94 7.86 10.55; H9 9.55 6.46 9.55; H10 10.98 7.41 9.20; C11 9.56 10.82 8.41; H12 10.61 10.87 8.11; H13 9.02 11.54 7.80; H14 9.50 11.16 9.45"}, {"state": "HfF₄", "formula": "HfF₄", "bonded_neighbours_Å": {"Hf1": "F5 1.89, F2 1.89, F4 1.89, F3 1.89"}, "bader_charges_e": {"Hf1": 2.78, "F5": -0.69}}, {"state": "Al(CH₃)₃", "formula": "AlC₃H₉", "bonded_neighbours_Å": {"Al1": "C2 1.95, C10 1.95, C6 1.95"}, "bader_charges_e": {"Al1": 2.35, "C10": -0.75}}, {"state": "AlF(CH₃)₂", "formula": "AlC₂H₆F", "bonded_neighbours_Å": {"Al1": "F2 1.66, C3 1.94, C7 1.94"}, "bader_charges_e": {"Al1": 2.41, "F2": -0.89, "C7": -0.77}}]}, "run_times": ["r²SCAN+rVV10 relaxation in our DFT code, with the learned potential PET-MAD choosing the steps, 21 runs (92 to 106 atoms): 44 to 212 s each on 16 vCPUs (AMD EPYC, AMD EPYC 9755, Intel Xeon).", "r²SCAN+rVV10 single point in our DFT code, with a search for lower electronic states, 21 runs (92 to 106 atoms): 86 to 259 s each on 16 vCPUs (AMD EPYC, AMD EPYC 9755, Intel Xeon).", "search for low forms with the learned potential PET-MAD and D3(BJ), 8 runs (92 to 106 atoms): 970 to 3,733 s each on 16 vCPUs (AMD EPYC, Intel Xeon).", "search for low forms with the learned potential PET-MAD and D3(BJ), 2 runs (92 to 97 atoms): 1,340 to 1,864 s each on 32 vCPUs (AMD EPYC, Intel Xeon).", "rev-vdW-DF2 single point in our DFT code, with a search for lower electronic states, 5 runs (92 to 106 atoms): 72 to 150 s each on 16 vCPUs (AMD EPYC, AMD EPYC 9755, Intel Xeon 6975P-C).", "RPBE single point in our DFT code, with a search for lower electronic states, 5 runs (92 to 106 atoms): 41 to 106 s each on 16 vCPUs (AMD EPYC, AMD EPYC 9755, Intel Xeon 6975P-C).", "HSE06-D3(BJ) single point in our DFT code, with a search for lower electronic states, 2 runs (97 to 103 atoms): 20 to 22 s each on one H100.", "ωB97M-V single point in our DFT code, with a search for lower electronic states, 2 runs (97 to 103 atoms): 52 to 87 s each on one H100.", "HSE06-D3(BJ) single point in our DFT code, with a search for lower electronic states, 2 runs (92 to 106 atoms): 20 s each on one H200.", "ωB97M-V single point in our DFT code, with a search for lower electronic states, 2 runs (92 to 106 atoms): 46 to 61 s each on one H200.", "search for a molecule's low forms with the learned potential OrbMol-v2, 6 runs (2 to 14 atoms): 12 to 26 s each on 8 vCPUs (AMD EPYC, Intel Xeon).", "r²SCAN+rVV10 relaxation of a molecule in our DFT code, with the learned potential OrbMol-v2 choosing the steps, 6 runs (2 to 14 atoms): 12 to 47 s each on 16 vCPUs (AMD EPYC).", "r²SCAN+rVV10 single point of a molecule in our DFT code, with a search for lower electronic states, 6 runs (2 to 14 atoms): 32 to 80 s each on 8 vCPUs (AMD EPYC).", "rev-vdW-DF2 single point of a molecule in our DFT code, with a search for lower electronic states, 6 runs (2 to 14 atoms): 18 to 84 s each on 8 vCPUs (AMD EPYC).", "RPBE single point of a molecule in our DFT code, with a search for lower electronic states, 6 runs (2 to 14 atoms): 9 to 50 s each on 8 vCPUs (AMD EPYC).", "HSE06-D3(BJ) single point of a molecule in our DFT code, with a search for lower electronic states, 4 runs (2 to 13 atoms): 19 to 41 s each on 8 vCPUs (AMD EPYC).", "ωB97M-V single point of a molecule in our DFT code, with a search for lower electronic states, 2 runs (2 to 5 atoms): 66 to 72 s each on 8 vCPUs (AMD EPYC).", "HSE06-D3(BJ) single point of a molecule in our DFT code, with a search for lower electronic states, 2 runs (5 to 14 atoms): 11 to 18 s each on one H200.", "ωB97M-V single point of a molecule in our DFT code, with a search for lower electronic states, 3 runs (10 to 14 atoms): 19 to 25 s each on one H200.", "ωB97M-V single point of a molecule in our DFT code, with a search for lower electronic states (5 atoms): 17 s on one H100.", "HSE06-D3(BJ) single point in our DFT code, with a search for lower electronic states (92 atoms): 822 s on 16 vCPUs (AMD EPYC 9755).", "ωB97M-V single point in our DFT code, with a search for lower electronic states (92 atoms): 2,588 s on 16 vCPUs (AMD EPYC).", "a run of our DFT code that needed more memory, 2 runs (10 to 13 atoms): 31 to 49 s each on 8 vCPUs (AMD EPYC)."]}